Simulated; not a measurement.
{"formula": "CoV2Se4", "space_group": "C2/m", "property": "band gap", "method": {"name": "HSE06, without phonons or spin–orbit coupling", "program": "dft", "known_error": "In our tests on 44 magnetic insulators of 3d metals, HSE06 missed the measured gap, mostly an edge of absorption, by 0.7 eV on average, and was usually too wide."}, "notes": ["Whether the gap is direct is judged in the zone of the magnetic cell, which is twice as large as the crystal's primitive cell and folds its bands.", "HSE06 can open a false gap in a magnetic chalcogenide, pnictide or intermetallic compound of V, Cr, Fe, Co or Ni that is really a metal, or make a real gap far too wide: in one of our tests three times the measured one.", "The remaining notes are on the crystal's structure and ground state.", "r²SCAN's large moments can open a gap in a chalcogenide or pnictide of Fe, Co or Ni that is really a metal, as FeSe is, though a real gap may also be over twice as wide.", "r²SCAN can choose the wrong magnetic order, or give one to a crystal that really has none."], "caution": "Some of these results are doubtful; see the notes after them.", "values": {"band_gap_eV": 0.95, "gap_type": "indirect", "least_direct_gap_eV": 1.27}, "structure": {"cell": {"a": 13.132, "b": 3.644, "c": 6.22, "beta": 117.33}, "sites": [["Co", "2a", 0, 0, 0], ["V", "4i", 0.2549, 0, 0.2925], ["Se", "4i", 0.115, 0, 0.4517], ["Se", "4i", 0.3646, 0, 0.0248]], "relaxed_in": "r²SCAN", "starting_structure": "a calculated one from the Materials Project"}, "ground_state": {"method": "r²SCAN", "program": "dft", "energy_above_hull_meV_per_atom": 19, "band_gap_eV": 0.12, "magnetic_order": "antiferromagnetic", "kind_of_order_is_decided_in_this_method": false}, "notes_on_the_results": {"notes": ["HSE06's state is the lower of two that were found with the d or f orbitals filled differently, by 9 meV per atom.", "The remaining notes are on the crystal's structure and ground state.", "The magnetic order is undecided, since the lowest states are too close to rank with confidence."]}, "run_times": {"this_property": ["HSE06 single point with band energies, 2 runs (14 atoms, 36 k-points, bands at 6 k-points, spin-polarised): 5.1 to 14 min each on 16 vCPUs (AMD EPYC).", "PBEsol+U single point, 7 runs (14 atoms, 15 k-points, spin-polarised): 11 to 93 s each on 4 vCPUs (AMD EPYC), summing to 4.4 min.", "PBEsol+U search for the lowest filling of the orbitals (14 atoms, 15 k-points, spin-polarised, light settings): 2.1 min on 4 vCPUs (AMD EPYC).", "PBEsol+U single point, with its SCF unconverged (14 atoms, 15 k-points, spin-polarised): 56 s on 4 vCPUs (AMD EPYC).", "Together these used 5.7 vCPU-hours."]}}